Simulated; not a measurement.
{"formula": "Mn2FeZnN", "space_group": "P4/mmm", "property": "Bader charges", "method": {"name": "r²SCAN, with Bader's analysis of the density", "program": "our DFT code", "known_error": "In our tests on over 100 crystals, our DFT code's and VASP's mean charges of an element differed by 0.01 e in the median, and by about 0.3 e at most, in perchlorates, where our DFT code's match a calculation with all the electrons."}, "notes": ["A Bader charge is not an oxidation state: in a salt it's usually smaller, and in an alloy it also counts how the atoms share the space.", "Our own script averages the atoms' charges, and gives any maximum of the density on a bond between two like atoms of a non-metal or metalloid to those atoms.", "Electrons between the atoms, as in an electride, count as an atom's unless the density has a maximum there.", "The remaining notes are on the crystal's structure and ground state.", "r²SCAN can give a metal moments that are too large, or that the real one lacks, and can choose the wrong order.", "r²SCAN's large moments on Mn made several metals' volumes over 5% too large in our tests.", "r²SCAN puts the magnetic metals Cr, Fe and Co too low in energy beside many of their compounds, so this crystal's energy above the hull may be too high."], "caution": "The crystal's structure or ground state is in some doubt; see the notes after the results.", "structure": {"cell": {"a": 3.986, "c": 3.727}, "sites": [["Mn", "2e", 0, 0.5, 0.5], ["Fe", "1a", 0, 0, 0], ["Zn", "1c", 0.5, 0.5, 0], ["N", "1b", 0, 0, 0.5]], "relaxed_in": "r²SCAN", "starting_structure": "a calculated one, made by putting other elements into a structure from the Materials Project or the Crystallography Open Database and relaxing it with the learned potential PET-OMat"}, "values": {"mean_charges_e": {"Mn": 0.75, "Fe": 0.45, "Zn": -0.33, "N": -1.63}, "mean_basin_volumes_Å3": {"Mn": 11.3, "Fe": 11.8, "Zn": 15.4, "N": 9.2}}, "ground_state": {"method": "r²SCAN", "program": "our DFT code", "energy_above_hull_meV_per_atom": 44, "magnetic_order": "antiferromagnetic"}, "notes_on_the_results": {"notes": ["The remaining notes are on the crystal's structure and ground state.", "In its magnetic order, a distortion strains the crystal by up to 1.0% and shifts atoms by up to 0.09 Å, which is averaged out in the structure that is given."]}, "run_times": {"this_property": ["Our DFT code, r²SCAN single point with Bader charges (20 atoms, 432 k-points, spin-polarised): 76 s on 16 vCPUs (AMD EPYC)."]}}